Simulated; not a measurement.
{"formula": "MgMnV2O6", "space_group": "Cm", "property": "band gap", "method": {"name": "HSE06, without phonons or spin–orbit coupling", "program": "dft", "known_error": "In our tests on 44 magnetic insulators of 3d metals, HSE06 missed the measured gap, mostly an edge of absorption, by 0.7 eV on average, and was usually too wide."}, "notes": ["Whether the gap is direct is judged in the zone of the magnetic cell, which is twice as large as the crystal's primitive cell and folds its bands.", "Excitations within a partly filled d shell can absorb light far below this gap.", "The remaining notes are on the crystal's structure and ground state.", "r²SCAN+U can choose the wrong magnetic order, or give one to a crystal that really has none."], "caution": "The crystal's structure or ground state is in some doubt; see the notes after the results.", "values": {"band_gap_eV": 3.51, "gap_type": "direct", "least_direct_gap_eV": 3.51, "sizes_of_the_largest_moments_within_atomic_spheres_μB": {"Mn": 4.0, "V": 0.76}}, "structure": {"cell": {"a": 10.878, "b": 3.762, "c": 7.448, "beta": 109.48}, "sites": [["Mg", "2a", 0, 0, 0], ["Mn", "2a", 0.3475, 0, 0.6882], ["V", "2a", 0.3521, 0, 0.1777], ["V", "2a", 0.9948, 0, 0.4987], ["O", "2a", 0.155, 0, 0.5675], ["O", "2a", 0.1912, 0, 0.0999], ["O", "2a", 0.4329, 0, 0.4532], ["O", "2a", 0.4302, 0, -0.0127], ["O", "2a", 0.9144, 0, 0.2217], ["O", "2a", 0.9314, 0, 0.7068]], "relaxed_in": "r²SCAN+U (U = 1.7 eV on Mn and 1 eV on V)", "starting_structure": "a calculated one from the Materials Project"}, "ground_state": {"method": "r²SCAN+U", "program": "dft", "energy_above_hull_meV_per_atom": 36, "band_gap_eV": 2.16, "magnetic_order": "antiferromagnetic"}, "notes_on_the_results": {"notes": ["The remaining notes are on the crystal's structure and ground state.", "The crystal's relaxation moved far from the starting structure."]}, "run_times": {"this_property": ["HSE06 single point with band energies (20 atoms, 36 k-points, bands at 8 k-points, spin-polarised): 76 s on 16 vCPUs (AMD EPYC)."]}}